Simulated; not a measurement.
{"formula": "Cs2PaBr5Cl", "space_group": "I4mm", "property": "Bader charges", "method": {"name": "r²SCAN+rVV10, with Bader's analysis of the density", "program": "our DFT code", "known_error": "In our tests on over 100 crystals, our DFT code's and VASP's mean charges of an element differed by 0.01 e in the median, and by about 0.3 e at most, in perchlorates, where our DFT code's match a calculation with all the electrons."}, "notes": ["A Bader charge is not an oxidation state: in a salt it's usually smaller, and in an alloy it also counts how the atoms share the space.", "Our own script averages the atoms' charges, and gives any maximum of the density on a bond between two like atoms of a non-metal or metalloid to those atoms.", "The values leave out spin–orbit coupling.", "The remaining notes are on the crystal's structure and ground state.", "Few compounds of Pa have been made, so a missing competing phase is likelier than usual.", "A partly filled 5f shell has several states in r²SCAN, and a calculation can end in one that is up to 0.1 eV per atom above the lowest, with another gap and another ranking of the magnetic orders.", "r²SCAN puts the filled 5f levels of protactinium too high and the empty ones too low, so the real gap may be much wider than r²SCAN's, as it was by 1.5 to 2 eV in our tests of three dioxides.", "With spin–orbit coupling a gap in r²SCAN+rVV10 is usually too narrow, so it needn't be nearer the real one than the gap without.", "r²SCAN+rVV10 can choose the wrong magnetic order, or give one to a crystal that really has none."], "caution": "The crystal's structure or ground state is in some doubt; see the notes after the results.", "structure": {"cell": {"a": 7.785, "c": 10.9}, "sites": [["Cs", "4b", 0, 0.5, 0], ["Pa", "2a", 0, 0, 0.2478], ["Br", "2a", 0, 0, 0.5042], ["Br", "8c", 0.2541, 0.2541, 0.2509], ["Cl", "2a", 0, 0, 0.0069]], "relaxed_in": "r²SCAN+rVV10", "starting_structure": "a calculated one from the Alexandria database"}, "values": {"mean_charges_e": {"Cs": 0.87, "Pa": 2.32, "Br": -0.67, "Cl": -0.7}, "mean_basin_volumes_Å3": {"Cs": 39.2, "Pa": 20.1, "Br": 39.3, "Cl": 34.9}}, "ground_state": {"method": "r²SCAN+rVV10", "program": "our DFT code", "energy_above_hull_meV_per_atom": 3, "magnetic_order": "ferromagnetic", "kind_of_order_is_decided_in_this_method": false}, "notes_on_the_results": {"notes": ["The remaining notes are on the crystal's structure and ground state.", "The ground state's moments on protactinium are the spins alone, without the orbital moments that spin–orbit coupling brings. The real moments on protactinium, and their order, may be quite different, or they may vanish.", "The magnetic order is undecided, since the lowest states are too close to rank with confidence. The spins lie 7.7 Å or more apart and hardly couple, so they would be paramagnetic at all but the lowest temperatures.", "The gap depends on the order: in r²SCAN+rVV10 and on the same k-points, another state, with opposed spins and no net moment, has a gap that is 0.06 eV wider."]}, "run_times": {"this_property": ["Our DFT code, r²SCAN+rVV10 single point with Bader charges (9 atoms, 128 k-points, spin-polarised): 1.9 min on 4 vCPUs (Intel Xeon)."]}}